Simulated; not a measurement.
{"formula": "KEr2CuSe4", "space_group": "Cmcm", "property": "electric field gradients and quadrupole couplings", "method": {"name": "r²SCAN", "program": "our DFT code", "known_error": "In our tests on 74 crystals, 83 quadrupole couplings of various elements lay typically 10% from the measured ones, and within 25% four times in five, though small ones can be far off."}, "notes": ["The gradients are for atoms at rest. Vzz is the tensor's principal value of largest size. A coupling is the size of eQVzz/h, for the isotope's tabulated quadrupole moment Q (Stone, IAEA, INDC(NDS)-0833, 2021). A site's number counts its element's sites in the structure's order.", "Any hyperfine field from the 4f moments of Er is left out.", "The remaining notes are on the crystal's structure and ground state.", "Er is calculated as trivalent, with its 4f electrons held in the core, so their moment and levels are left out. Its PAW file is pslibrary's, regenerated with an added f projector that was set by agreement with VASP.", "r²SCAN puts Cu's and Ag's filled d levels too high, so such a compound's gap is typically 0.6 to 1.1 eV too narrow, and can close."], "caution": "Some of these results are doubtful; see the notes after them.", "values": {"sites": {"K": {"Vzz_1e21_V_per_m2": 0.65, "asymmetry": 0.14, "isotope": "39K", "quadrupole_coupling_size_MHz": 0.941, "highest_NQR_line_MHz": 0.472}, "Er": {"Vzz_1e21_V_per_m2": null}, "Cu": {"Vzz_1e21_V_per_m2": 2.65, "asymmetry": 0.89, "Vzz_axis": "along c", "isotope": "63Cu", "quadrupole_coupling_size_MHz": 14.1, "highest_NQR_line_MHz": 7.92}, "Se1": {"Vzz_1e21_V_per_m2": -6.82, "asymmetry": 0.48}, "Se2": {"Vzz_1e21_V_per_m2": 8.64, "asymmetry": 0.26}, "Se3": {"Vzz_1e21_V_per_m2": 8.27, "asymmetry": 0.11}}}, "structure": {"cell": {"a": 4.067, "b": 13.858, "c": 14.196}, "sites": [["K", "4c", 0, 0.1127, 0.25], ["Er", "8f", 0, 0.3657, 0.0648], ["Cu", "4c", 0, 0.8393, 0.25], ["Se", "4a", 0, 0, 0], ["Se", "4c", 0, 0.4356, 0.25], ["Se", "8f", 0, 0.265, 0.611]], "relaxed_in": "r²SCAN", "starting_structure": "a measured one from the Crystallography Open Database"}, "ground_state": {"method": "r²SCAN", "program": "our DFT code", "energy_above_hull_meV_per_atom": 0, "magnetic_order_without_4f_moments": "none"}, "notes_on_the_results": {"notes": ["In 10²¹ V/m², Vzz comes out as −1.36 (asymmetry 0.99) at Er. That isn't given as a value, since the 4f electrons are frozen as a round shell, which leaves out their own gradient.", "By Löwdin's projections, Cu's d orbitals hold 9.81 electrons, and dxy + dx²−y² − (dxz + dyz)/2 − dz² is +0.03, with z along the axis of Vzz. These counts move charge from anions to cations, so they compare only between sites with like neighbours, and to about 0.03 electron. A positive imbalance makes Vzz more positive, but uneven p orbitals, which aren't counted, often outweigh it.", "Where the asymmetry is near 1, Vzz's sign and axis say little."]}, "run_times": {"this_property": ["Our DFT code, r²SCAN single point with electric field gradients (16 atoms, 96 k-points): 39 s on 4 vCPUs (AMD EPYC).", "Our DFT code, r²SCAN single point (16 atoms, 96 k-points): 56 s on 4 vCPUs (AMD EPYC).", "Together these used 6.3 vCPU-minutes."]}}